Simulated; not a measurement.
{"formula": "Cs2LiNp2S6", "space_group": "C2/m", "property": "effective masses", "method": {"name": "r²SCAN+rVV10 without spin–orbit coupling or phonons, as the bare bands' conductivity masses, averaged over each edge's carriers at 300 K", "program": "The DFT code and BoltzTraP2 26.3.1", "known_error": "We have no test on magnets or on bands as narrow as its electrons', whose masses depend strongly on the functional, and whose real carriers often hop as small polarons."}, "notes": ["A carrier's mass is the harmonic mean over directions.", "The distance to the next band is the least at one k-point, among the states within 0.1 eV of the edge.", "A density-of-states mass is that of one band with both spins which would hold as many carriers.", "The moments are held in their order, which a real crystal may have lost at 300 K. Another order, even of nearly the same energy, can halve or double a heavy mass.", "The calculated cell is nearly 2 copies of a smaller one. That folds the bands, so the next band can be the same one, brought from another wavevector.", "In reality an actinide's 5f bands are much changed by spin–orbit coupling and by correlation, which are left out, so the figures for any edge that is made of them are only a rough guide.", "The remaining notes are on the crystal's structure and ground state.", "A partly filled 5f shell has several states in r²SCAN, and a calculation can end in one that is up to 0.1 eV per atom above the lowest, with another gap and another ranking of the magnetic orders.", "The ground state's moments on neptunium are the spins alone, without the orbital moments that spin–orbit coupling brings. The real moments on neptunium, and their order, may be quite different, or they may vanish.", "r²SCAN puts the filled 5f levels of neptunium too high and the empty ones too low, so the real gap may be much wider than r²SCAN's.", "r²SCAN+rVV10 can choose the wrong magnetic order, or give one to a crystal that really has none."], "caution": "Some of these results are doubtful; see the notes after them.", "values": {"electron_mass_mₑ": 3.0, "electron_masses_by_direction_mₑ": {"at 4° from a": 2.2, "along b": 2.3, "at 4° from the normal to the ab plane": 11}, "electron_density_of_states_mass_mₑ": 2.1, "effective_density_of_conduction_states_at_300_K_per_cm3": 7.5e+19, "distance_to_the_next_conduction_band_of_its_spin_eV": 0.03, "distance_to_the_conduction_bottom_of_the_other_spin_eV": 1.15, "hole_mass_mₑ": 2.7, "hole_masses_by_direction_mₑ": {"along b": 1.1, "at 4° from a": 5.2, "at 4° from the normal to the ab plane": 29}, "hole_density_of_states_mass_mₑ": 2.5, "effective_density_of_valence_states_at_300_K_per_cm3": 9.9e+19, "distance_to_the_next_valence_band_of_its_spin_eV": 0.01, "distance_to_the_valence_top_of_the_other_spin_eV": 1.02}, "structure": {"cell": {"a": 6.948, "b": 11.816, "c": 8.337, "beta": 104.58}, "sites": [["Cs", "4g", 0, 0.1611, 0], ["Li", "2c", 0, 0, 0.5], ["Np", "4h", 0, 0.3326, 0.5], ["S", "4i", 0.298, 0, 0.3254], ["S", "8j", 0.2268, 0.1744, 0.6754]], "relaxed_in": "r²SCAN+rVV10", "starting_structure": "a calculated one from the Alexandria database"}, "ground_state": {"method": "r²SCAN+rVV10", "program": "dft", "energy_above_hull_meV_per_atom": 71, "magnetic_order": "ferromagnetic", "kind_of_order_is_decided_in_this_method": false}, "notes_on_the_results": {"notes": ["The gap of these bands, 0.46 eV, is well under HSE06's, 0.89, so their edges may be other states than the real ones, or have other shapes.", "The remaining notes are on the crystal's structure and ground state.", "The magnetic order is undecided, since an order that lay near or below parallel spins in rougher runs has no final run on this structure."]}, "run_times": {"this_property": ["r²SCAN+rVV10 single point with band energies, 6 runs (22 atoms, 72 k-points, spin-polarised): from 8.7 min (bands at 8 k-points) to 42 min (bands at 320 k-points) on 16 vCPUs, summing to 2.6 h.", "BoltzTraP2, band interpolation and Boltzmann transport (22 atoms, 13 bands, 582 irreducible k-points): 28 s on 4 vCPUs (Intel Xeon).", "Together these used 42 vCPU-hours."]}}